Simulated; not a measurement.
{"formula": "SrCl2", "space_group": "Fm-3m", "property": "relaxed structure and ground state", "method": {"name": "r²SCAN+D3", "program": "dft", "in_general": "The crystal is relaxed with density functional theory in a plane-wave PAW code, using r²SCAN+D3, with spin. That is r²SCAN, a meta-GGA functional, with the D3(BJ) correction for dispersion forces. DFT starts from a learned potential's guess (PET-MAD or PET-OMat) where that lies near the starting structure, and from the starting structure too where the guess goes far. A few collinear magnetic orders are tried wherever a moment survives, and the relaxation keeps the starting symmetry unless such an order lowers it. All this is at 0 K, for perfectly ordered crystals, without zero-point energy, spin–orbit coupling or a Hubbard U. D3 adds an attraction between pairs of atoms, whose strength goes by their elements and their numbers of neighbours. It is used with Becke–Johnson damping and without its three-body term. D4 has one, but its pair terms differ too, since they depend on charges and have other fitted numbers. In the binding between layers, chains or molecules, that difference outweighed the triples in about half of 38 crystals that we compared. For some elements the pairs' strength can change abruptly with the number of neighbours, which put steps of up to 75 meV per atom in the energies of their measured crystals as we scaled the cells. Such steps turned up with Cr, Mn, Fe, Co, Ni, Ge, Mo, Tc, Ru, Pd, In, Sn, W, Re, Tl and Pb, though seldom with some of them."}, "structure": {"cell": {"a": 6.955}, "sites": [["Sr", "4a", 0, 0, 0], ["Cl", "8c", 0.25, 0.25, 0.25]], "relaxed_in": "r²SCAN+D3", "starting_structure": "a measured one from the Crystallography Open Database", "before_relaxation": {"space_group": "Fm-3m", "cell": {"a": 6.971}, "sites": [["Sr", "4a", 0, 0, 0], ["Cl", "8c", 0.25, 0.25, 0.25]]}}, "values": {"volume_Å3_per_atom": 28.03, "density_g_per_cm3": 3.13, "formation_energy_eV_per_atom": -2.928, "band_gap_eV": 5.98, "least_direct_gap_eV": 5.98, "magnetic_order": "none"}, "measured": ["Measured at an unlisted temperature: a = 6.971 Å (Brauer and Müller, Zeitschrift für anorganische und allgemeine Chemie 295, 218, 1958; COD 1541509). The relaxed volume is 0.7% smaller."], "notes_on_the_results": {"notes": ["Relaxed SrCl₂: space group Fm-3m, 3 atoms in the primitive cell, 28.03 Å³ per atom, 3.13 g/cm³", "Neighbours: Sr has 8 Cl at 3.01 Å [SrCl₈ cube]. Cl has 4 Sr at 3.01 Å.", "Formation energy: −2.928 eV per atom, from fcc Sr (space group Fm-3m, ferromagnetic in r²SCAN+D3, unlike the real metal; the moments lower it by about 8 meV per atom) and Cl₂ molecules.", "Magnetism: no moments survive from a start with parallel spins.", "Band gap (r²SCAN+D3): 5.98 eV, direct, at X."]}, "run_times": {"this_calculation": ["r²SCAN+D3 single point, 2 runs (3 atoms): 2 s (432 k-points) and 3 s (5×5×5 k-mesh, spin-polarised) on 4 vCPUs (Intel Xeon).", "r²SCAN+D3 relaxation (3 atoms, 5×5×5 k-mesh, 3 steps): 2 s on 4 vCPUs (Intel Xeon).", "r²SCAN+D3 single point with band energies, 3 runs (3 atoms, 5×5×5 k-mesh): from 2 s (bands at 47 k-points) to 4 s (bands at 19 k-points) on 4 vCPUs (Intel Xeon), summing to 9 s.", "s-dftd3, D3 dispersion energies at several volumes (3 atoms): 1 s on 4 vCPUs (AMD EPYC).", "Together these used 68 vCPU-seconds."]}}